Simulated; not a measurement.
{"formula": "Mn2NbGa", "space_group": "P4/mmm", "property": "magnetocrystalline anisotropy and orbital moments", "method": {"name": "r²SCAN with spin–orbit coupling, in the projected form, by second variation, summed by tetrahedra, without the spins' canting", "program": "dft", "known_error": "On 20 ferromagnetic metals in our tests, given their measured structures and orders, it had the measured easy direction for 16 and the anisotropy constant within a factor of two for 10, but another order can reverse its sign. r²SCAN has no unique form for spins that can tilt. On 60 random magnets with small cells, in the DFT code but with smearing, older PAW data and coarser k-meshes, the spin–orbit part in its multicollinear form, which we trust less, differed from the projected form's by a median of 21%, and had the other sign for 6."}, "notes": ["The anisotropy field is 2K/M, the magnetic hardness is √(K/μ₀M²), and the bound on the energy product is for a coercivity as large as that field.", "The anisotropy is for 0 K, and includes the dipolar energy. We haven't tested the orbital moments against measurements.", "The remaining notes are on the crystal's structure and ground state.", "r²SCAN can give a metal moments that are too large, or that the real one lacks, and can choose the wrong order.", "r²SCAN's large moments on Mn made several metals' volumes over 5% too large in our tests."], "caution": "The crystal's structure or ground state is in some doubt; see the notes after the results.", "structure": {"cell": {"a": 4.224, "c": 3.324}, "sites": [["Mn", "2e", 0, 0.5, 0.5], ["Nb", "1a", 0, 0, 0], ["Ga", "1c", 0.5, 0.5, 0]], "relaxed_in": "r²SCAN", "starting_structure": "a calculated one from the Alexandria database"}, "values": {"anisotropy_constant_MJ_per_m3": 0.92, "anisotropy_energy_meV_per_magnetic_atom": 0.17, "easy_axis": "c", "direction_is_clear_of_the_k_point_error": true, "anisotropy_field_T": 2.5, "magnetic_hardness_parameter": 1.17, "bound_on_the_energy_product_kJ_per_m3": 169, "spin_magnetisation_T": 0.92, "orbital_moments_μB": {"spins along c": {"Mn": 0.006, "Nb": -0.016, "Ga": -0.001}, "spins along a": {"Mn": 0.009, "Nb": -0.02, "Ga": -0.002}}}, "ground_state": {"method": "r²SCAN", "program": "dft", "energy_above_hull_meV_per_atom": 111, "magnetic_order": "ferrimagnetic"}, "notes_on_the_results": {"notes": ["Spin–orbit coupling is added to the collinear state by second variation. In r²SCAN the spin moments within atomic spheres are Mn 3.15, Nb −1.06, Ga −0.10 μB. The magnetic atoms are taken to be those of Mn.", "The easy axis is c. Spins at right angles to it, along a, cost 0.170 meV per magnetic atom more, so K = 0.92 MJ/m³, to within about 0.05 from the k-points and how they are summed.", "In meV per magnetic atom, the energy along a less that along c is made of +0.174 from spin–orbit coupling in second variation with smearing, +0.016 from removing the smearing and −0.020 from the dipolar fields between the atoms (without a sample's shape). Half the change in each element's spin–orbit energy is Mn −0.017, Nb +0.203, Ga −0.010. That splits what two elements cause together equally between them, and would add up to the first part if second order were exact.", "Orbital moments are means over a site's atoms, projected on orthogonalised (Löwdin) atomic orbitals, in second variation, and positive where parallel to the atom's spin.", "The dipolar part is summed over the spin density of the run without spin–orbit coupling. It leaves out each atom's field on itself, taking an atom to be all the points that lie nearest to it. With touching spheres as the atoms, it would be −0.019 meV per magnetic atom, in place of −0.020.", "In its projected form, r²SCAN sees the spin density only along the direction that is being tested, so a tilt of the spins away from that direction has no exchange field. Symmetry lets the spins cant when they lie along some of these directions. The projected form leaves out the energy of that canting, which can exceed the whole anisotropy, and reverse its sign.", "The finest k-mesh has 5,488 points. The directions' energies are summed on it by tetrahedra, which have no smearing but converge more slowly with the k-mesh. The density, the spin and orbital moments and the elements' shares have a Gaussian smearing of 0.1 eV. The PAW data and the cutoff, of 528 eV, are the defaults of the DFT code.", "The remaining notes are on the crystal's structure and ground state.", "Another structure of this formula, one from the Materials Project in space group Fm-3m, lies 60 meV per atom below the crystal."]}, "run_times": {"this_property": ["r²SCAN single point (4 atoms, 686 k-points, spin-polarised): 7 s on 4 vCPUs (Intel Xeon).", "NumPy and SciPy, dipolar sum over the spin density: 1 s on 4 vCPUs (Intel Xeon).", "r²SCAN single point with force-theorem magnetic anisotropy, continued from the converged state (4 atoms, 686 k-points, 5,488-point k-mesh for the non-self-consistent bands, spin-polarised): 49 s on 4 vCPUs (Intel Xeon).", "Together these used 3.8 vCPU-minutes."]}}